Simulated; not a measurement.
{"material": "amorphous Si₁₄Sb₁₂Se₄₈.₈Te₂₅.₂", "family": "chalcogenide glasses", "design": {"Ge": 0, "As": 0, "Sb": 12, "Si": 14, "Ga": 0, "chalcogens": {"Se": 66, "Te": 34}}, "nominal_atomic_percent": {"Si": 14, "Sb": 12, "Se": 48.84, "Te": 25.16}, "method": "One small cell of this glass, which a learned potential quenched from the melt. r²SCAN-D3 in the DFT code relaxed the atoms without spin, in a cell whose volume the potential had set, and HSE06 was run on the result. A gap lies between a cell's highest filled and lowest empty levels at Γ. The gap without tail states leaves about four orbitals per hundred atoms out of each band. The formation energy is from the elements' crystals, with no correction. The quench is many orders of magnitude faster than any real melt's, and the glass has no hydrogen or pores, so a deposited film may be denser or lighter. This composition may crystallise or unmix when it is really melted. In tests r²SCAN-D3 lowered the potential's resting cells by 20 to 75 meV/atom, so the potential's structures are approximate. No glass with Sb and without Ge was compared with measurements. In such selenides this potential has given Sb four Se at 2.72 Å, where measured Ge–Ga–Sb–Se glasses have three at 2.58 Å, so this network may be its artefact.", "check_against_measurements": "None of these values has been checked against measurements.", "atoms_in_the_cell": {"Sb": 10, "Se": 39, "Si": 11, "Te": 20}, "shows_crystalline_order": false, "formation_energy_ev_per_atom": -0.194, "relaxation": {"converged": true, "steps": 20, "energy_change_ev": -2.607, "largest_force_left_ev_per_angstrom": 0.06}, "structure_from_the_learned_potential": {"cubic_cell_side_angstrom": 13.856, "positions_angstrom": {"Sb": [[1.185, 7.198, 3.556], [4.159, 12.688, 5.829], [8.461, 9.154, 10.697], [4.922, 6.886, 7.376], [1.108, 13.101, 8.282], [9.993, 3.66, 2.974], [10.833, 13.586, 6.214], [6.568, 13.464, 12.361], [7.398, 9.494, 2.298], [12.386, 13.242, 11.55]], "Se": [[12.193, 2.321, 2.564], [10.89, 10.928, 5.521], [11.662, 12.224, 9.23], [2.339, 6.962, 6.992], [3.712, 10.715, 12.935], [6.181, 0.607, 5.735], [0.674, 1.846, 8.227], [13.241, 13.832, 5.246], [8.65, 8.254, 6.476], [3.693, 13.226, 8.31], [10.2, 4.823, 0.651], [11.708, 7.848, 8.457], [1.496, 9.766, 9.255], [11.978, 1.841, 10.714], [4.211, 0.637, 12.956], [11.43, 5.468, 4.15], [11.114, 2.485, 6.711], [8.889, 3.834, 11.204], [9.65, 10.768, 1.935], [9.523, 1.176, 13.455], [9.27, 11.493, 12.019], [4.897, 9.462, 7.709], [5.337, 7.147, 4.794], [7.951, 4.851, 6.083], [6.395, 12.417, 0.895], [4.021, 3.521, 7.02], [7.552, 6.577, 9.529], [2.677, 0.765, 4.938], [0.615, 5.189, 1.967], [6.687, 3.658, 0.309], [4.901, 3.45, 3.539], [2.735, 12.487, 2.077], [9.466, 13.848, 4.019], [8.279, 10.925, 8.562], [8.614, 0.568, 9.62], [0.64, 3.669, 5.281], [7.225, 10.825, 4.569], [10.923, 5.642, 8.107], [8.538, 7.191, 3.025]], "Si": [[2.647, 9.199, 7.355], [13.283, 1.993, 6.329], [9.317, 11.574, 4.042], [8.831, 3.368, 13.426], [7.566, 6.855, 5.038], [9.462, 12.282, 9.891], [8.775, 6.317, 7.65], [4.507, 2.05, 5.314], [4.184, 12.568, 0.34], [13.149, 4.153, 3.498], [9.789, 1.745, 11.233]], "Te": [[12.664, 12.351, 1.355], [11.194, 8.295, 10.891], [5.381, 11.2, 11.046], [8.227, 7.711, 13.318], [0.5, 4.767, 10.218], [5.583, 2.689, 8.855], [5.589, 7.267, 12.741], [0.958, 0.199, 1.088], [2.596, 8.547, 1.502], [4.691, 4.539, 10.686], [1.781, 10.536, 5.462], [1.266, 13.252, 11.097], [4.662, 6.759, 1.437], [13.554, 10.313, 13.557], [2.398, 3.245, 11.488], [12.676, 8.7, 3.3], [2.829, 8.086, 10.776], [12.064, 8.198, 0.667], [0.604, 6.933, 11.904], [6.769, 2.152, 2.373]]}}, "structure_relaxed_by_dft": {"cubic_cell_side_angstrom": 13.856, "positions_angstrom": {"Sb": [[2.005, 6.894, 3.507], [4.599, 12.821, 6.039], [8.292, 9.501, 10.64], [4.641, 6.781, 7.383], [1.085, 13.343, 8.214], [10.124, 3.484, 3.201], [10.977, 13.622, 6.015], [6.9, 13.491, 12.163], [7.267, 9.585, 2.27], [12.425, 13.198, 11.603]], "Se": [[12.319, 2.509, 2.173], [11.092, 10.933, 5.22], [11.692, 12.223, 9.287], [2.001, 6.61, 7.109], [4.275, 10.327, 12.565], [6.491, 0.788, 6.192], [0.675, 2.074, 7.987], [13.461, 0.002, 5.157], [8.751, 8.479, 6.51], [3.688, 13.31, 8.422], [9.518, 4.806, 0.966], [11.754, 7.528, 8.673], [0.638, 9.493, 9.377], [12.164, 1.888, 11.031], [4.164, 0.242, 12.543], [11.497, 5.598, 3.879], [11.201, 2.626, 6.177], [8.925, 3.996, 11.363], [9.557, 10.718, 1.793], [9.449, 1.2, 13.484], [9.319, 11.867, 11.964], [4.181, 9.174, 8.373], [5.193, 7.735, 4.994], [7.585, 5.174, 6.227], [6.596, 12.402, 0.641], [3.952, 3.53, 6.886], [7.233, 7.05, 9.543], [3.278, 0.696, 4.597], [0.721, 5.47, 1.723], [6.236, 2.957, 13.81], [5.705, 3.555, 3.746], [3.098, 12.057, 1.804], [9.605, 0.018, 3.82], [8.066, 11.51, 8.455], [8.814, 0.921, 9.626], [0.81, 3.685, 4.875], [7.304, 10.987, 4.529], [10.57, 5.563, 8.142], [8.216, 7.229, 3.05]], "Si": [[2.062, 8.778, 7.713], [13.376, 2.142, 6.005], [9.411, 11.599, 3.895], [8.501, 3.314, 13.523], [7.406, 7.207, 5.149], [9.493, 12.585, 9.797], [8.575, 6.595, 7.755], [4.88, 2.136, 5.314], [4.41, 12.289, 13.799], [13.244, 4.308, 3.187], [9.94, 1.954, 11.342]], "Te": [[13.122, 11.911, 2.432], [11.341, 7.854, 11.15], [5.859, 11.112, 10.642], [8.322, 8.294, 13.369], [0.08, 4.748, 9.823], [5.477, 2.979, 8.886], [6.222, 6.612, 12.704], [1.084, 13.539, 1.171], [3.107, 8.511, 1.405], [4.286, 4.865, 10.447], [1.384, 10.266, 5.758], [1.269, 13.253, 11.016], [4.728, 6.263, 1.089], [13.438, 10.141, 0.28], [1.992, 3.628, 11.408], [13.678, 8.523, 4.297], [1.684, 8.484, 11.479], [11.966, 8.038, 0.941], [13.627, 6.47, 12.017], [6.45, 1.655, 2.115]]}}, "run_times": ["a learned potential's quench at 0.5 K/ps in LAMMPS, 4 melts to a run, 4 runs (399 to 401 atoms): 5,212 to 5,299 s each on 4 vCPUs (AMD EPYC).", "a learned potential's quench of 6 small cells in LAMMPS (80 atoms): 207 s on 4 vCPUs (AMD EPYC).", "r²SCAN-D3 relaxation, 6 runs (77 to 80 atoms): 150 to 338 s each on 16 vCPUs (AMD EPYC, Intel Xeon).", "r²SCAN-D3 single point, 6 runs (77 to 80 atoms): 11 to 36 s each on 16 vCPUs (AMD EPYC, Intel Xeon).", "HSE06 single point, 6 runs (77 to 80 atoms): 40 to 112 s each on 16 vCPUs (Intel Xeon)."]}